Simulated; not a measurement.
{"formula": "Pr2SiO4(CN2)", "space_group": "P-1", "property": "refractive index and optical absorption", "method": {"name": "r²SCAN by independent particles, moved to HSE06's gap, without excitons, local fields, phonons or spin–orbit coupling", "program": "our DFT code"}, "notes": ["Local fields, which are strong in a molecule or a molecular ion, would lower the index most along its bonds, and can halve the birefringence, though they hardly changed a carbonate's. The 4f electrons of Pr are held in the core, so every transition from or to them is missing, and the real crystal can absorb light below these onsets.", "Coordinates of k are in the reciprocal axes of the conventional cell.", "The remaining notes are on the crystal's structure and ground state.", "Pr is calculated as trivalent, with its 4f electrons held in the core, so their moment and levels are left out. Its PAW file is pslibrary's, regenerated with an added f projector that was set by agreement with VASP.", "Pr's filled 4f level can really lie above the anions' bands, and narrow the gap greatly.", "The gap in r²SCAN is usually too narrow, unless a real 4f level lies inside it."], "values": {"refractive_index_at_long_wavelengths": 1.92, "electronic_permittivity": 3.69, "refractive_index_at_589_nm": 1.96, "refractive_index_at_589_nm_by_polarisation": {"at 38° from c": 1.84, "at 48° from a": 1.86, "at 41° from b": 2.15}, "birefringence_at_long_wavelengths": 0.287, "birefringence_at_589_nm": 0.315, "abbe_number": 37, "onset_of_direct_absorption_at_1_per_μm_eV": 5.14, "onset_above_band_gap_eV": 0.04, "onset_of_direct_absorption_at_10_per_μm_eV": 5.44, "direct_absorption_at_589_nm_per_μm": 0, "efficiency_of_an_ideal_solar_cell_0.5_μm_thick_by_direct_absorption_percent": 0.0}, "structure": {"cell": {"a": 6.485, "b": 6.746, "c": 6.784, "alpha": 86.23, "beta": 72.9, "gamma": 74.18}, "sites": [["Pr", "2i", 0.0455, 0.1786, 0.2149], ["Pr", "2i", 0.4362, 0.2637, 0.6696], ["Si", "2i", 0.457, 0.7988, 0.8126], ["C", "2i", 0.0637, 0.6786, 0.3052], ["O", "2i", 0.2252, 0.9836, 0.8852], ["O", "2i", 0.3632, 0.1111, 0.372], ["O", "2i", 0.3866, 0.6333, 0.697], ["O", "2i", 0.4116, 0.2728, 0.0182], ["N", "2i", 0.0217, 0.4334, 0.76], ["N", "2i", 0.1407, 0.7979, 0.3735]], "relaxed_in": "r²SCAN", "starting_structure": "a calculated one from the Materials Project"}, "ground_state": {"method": "r²SCAN", "program": "our DFT code", "energy_above_hull_meV_per_atom": 0, "magnetic_order_without_4f_moments": "none"}, "notes_on_the_results": {"notes": ["Every transition is moved up by 0.84 eV, which makes the least direct gap 5.13 eV, as in HSE06. The band gap in HSE06 is 5.10 eV, and without phonons nothing is absorbed between the two.", "The transition across r²SCAN's least direct gap, at a point near k = (0.48, 0.31, 0.57), is weak: its Kane energy 2|p|²/m is 0.73 eV, as a mean over polarisations. The first transition at that point whose mean Kane energy is 1 eV or more lies 0.72 eV higher.", "Some polarisation reaches 1 per μm at 5.13 eV, and at 5.76 eV all of them do, a spread of 0.63 eV. The first polarisation lies at 37° from b and the last at 38° from c, 85° apart.", "Up to 12 eV, the mean ε₂, smoothed, has peaks of 3.7 at 7.0 eV and 4.8 at 8.6 eV.", "The onsets share the error of HSE06's gap. In our tests on crystals other than halides to which it gave 4 to 6 eV, HSE06 missed 14 measured band gaps by 0.4 eV on average, nearly always too narrow, and 28 edges of absorption by as much, either way."], "on_the_method": {"known_error": "We have no test with 4f electrons held in the core, and in our tests on 54 other crystals with direct gaps over 1.2 eV, it missed the refractive index measured below the gap by 3% on average."}}, "run_times": {"this_property": ["Our DFT code, HSE06 single point with band energies (20 atoms, 3×3×3 k-mesh, bands at 8 k-points): 5.1 min on 16 vCPUs (Intel Xeon).", "Our DFT code, r²SCAN single point with independent-particle optics, 2 runs (20 atoms, 72 k-points): 14 s (1 k-point for the optics, 55 empty bands) and 2.9 min (80 empty bands) on 16 vCPUs (AMD EPYC).", "Together these used 2.2 vCPU-hours."]}}